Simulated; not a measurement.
{"step": "N2H4* → NH2NH* + H*", "covered_by": "CH2CHCHCH2*, 2 in the cell, or 2.0 a nm²", "face": "Ru(0001)", "about": "Part of a network of reactions for the thermal atomic layer deposition of Ru on itself. The slab was cut from the crystal at rev-vdW-DF2's lattice (a = 2.711, c = 4.276 Å), and is 6.4 Å thick, with its lowest 50% of atoms held. In rev-vdW-DF2's tests of this slab with Cl, CO and an adatom, a finer k-mesh than the energies' moved an energy of adsorption by up to 0.01 eV (0.5%), a wider cell (where the site was the same) by 0.01 eV (0.6%), and more held layers by 0.07 eV (3.3%), where the percentages are of those energies' mean size.", "method": "Plane-wave PAW DFT in our DFT code. rev-vdW-DF2 made the structures and vibrations, from starts that learned potentials proposed, and r²SCAN+rVV10, optB88-vdW and RPBE are single points on those structures. optB88-vdW is close kin to rev-vdW-DF2, so their agreement shows little. RPBE has no dispersion, so it binds large fragments too weakly, to the slab and to each other. A star marks what is adsorbed. Energies are electronic, with no zero-point energy unless they say so. PET-MAD ran with D3 dispersion. The slab is Ru64, with its lowest 32 atoms held, in a cell of 1.02 nm² by 22.5 Å, with a dipole correction. Its k-mesh is 2×2 shifted for structures and 3×3 shifted for energies, which are extrapolated from a Gaussian smearing of 0.2 eV. Each energy had a search for lower electronic states. rev-vdW-DF2's also tested for a magnet, and the other methods have spin only where it found one. In a bond or a structure the slab's atoms are marked (s) and the layer's (l), and z is from the slab's highest atom under the layer alone. Atoms count as bonded within 1.22 times the sum of their covalent radii plus 0.1 Å, and hollows of different stacking aren't told apart. Wavenumbers are with the slab held still, so by the reduced mass the stretch of a bond to one of its atoms is too low, by up to about half where that atom is much the lighter. The layer is held still too, so the stretch of a heavy atom's bond to one of its light atoms can be several times too low. The layer's copies are spectators, and whatever the equation names is added to them. Every structure has that same count, which stay whole on the slab but are arranged anew, and its energy is taken against the layer alone, as its own search arranged it, which needn't be the lowest way. What is added can squeeze the spectators into the rest of a small cell, which can cost more than on a wide face at this coverage. Only a metal atom that is added, bare or in a complex, may bond to spectators, and not if one of its ligands is their like. Any other bond to one counts as another species, and so as another step. Whether such a layer would form, or last at a process's temperature, isn't tested here. Each reactant and product is at its lowest found, in a cell of its own with the whole layer.", "the_layer_alone_in_rev-vdW-DF2": {"copies_by_their_bonds": {"C to 1 Ru (×2); C to 2 Ru; C to 3 Ru": 2}}, "search": "The learned potential PET-MAD began 18 scans and 40 guesses with the bonds half made, tried tops in 64 further arrangements of the spectators, and refined the lowest. DFT tried 3 of its lowest paths, and a lower one may exist. Moves between sites, of the spectators too, are taken to be faster than the step.", "known_errors": ["Against 15 barriers of small molecules on Ru, Rh, Ir and NiAl, derived from measurements (three are those of functionals that match molecular beams, one of them RPBE), the mean absolute error was 0.41 eV (46% of the mean size) in rev-vdW-DF2, 0.50 (55%) in r²SCAN+rVV10, 0.35 (39%) in optB88-vdW and 0.16 (18%) in RPBE. On average rev-vdW-DF2 put the 7 from the gas 0.56 eV (77%) too low, the 5 splittings on the surface 0.29 eV (31%) too low and the 3 recombinations 0.28 eV (22%) too high. In rev-vdW-DF2, 29 differences between them of over 0.2 eV (0.87 on average) were 58% off, and 86% had the right sign. So rev-vdW-DF2 missed our pass mark (0.2 eV and 25%, with differences under 50% off and 85% right in sign). RPBE met it. Trends between faces are barely tested. No measured case had a halogen, a precursor or a large ligand, or was on Mo or a silicide.", "That check is of clean faces. Among spectators only two values were checked, water's binding among O on Ru and CO's barrier to burning among O on Rh (with 0.44 of a layer, against the measured 0.5), and the mean absolute error was 0.18 eV (20% of the mean size) in rev-vdW-DF2, 0.33 (37%) in r²SCAN+rVV10, 0.18 (21%) in optB88-vdW and 0.27 (30%) in RPBE. These are too few for a pass.", "A lower arrangement may exist. A fragment that is no step's reactant has seldom had such a start.", "Of 161 random states and tops on covered faces, a search twice as long from another seed found one lower by over 0.1 eV for 29 (18%), by 1.12 eV at most, and only a higher one for 25. It found one for 1 of the 2 that had none.", "In 14 random cases with no spin in the narrower cells, VASP's r²SCAN+rVV10 gave the saddles' heights over their two ends within 0.008 eV of this program's on average (1.0% of their mean size), and 0.04 eV at worst."], "outcome": "The top is a saddle that was converged on DFT's forces, with a negative curvature along its mode. DFT relaxations from its two sides gave the structures before and after it. Those could stop at 0.05 eV/Å, so either may be a shelf and no true minimum.", "top_above_the_reactants_eV": {"covered": {"rev-vdW-DF2": 0.8, "r²SCAN+rVV10": 0.79, "optB88-vdW": 0.79, "RPBE": 0.81, "range": "0.02 eV, 3% of their mean size (0.01 eV without RPBE)"}, "clean": {"rev-vdW-DF2": 0.86, "r²SCAN+rVV10": 0.93, "optB88-vdW": 0.9, "RPBE": 0.92}}, "top_above_the_free_molecule_eV": {"covered": {"rev-vdW-DF2": -0.41, "r²SCAN+rVV10": -0.51, "optB88-vdW": -0.4, "RPBE": 0.63, "range": "1.14 eV, 234% of their mean size (0.11 eV without RPBE)", "signs": "differ, but only by RPBE's"}, "clean": {"rev-vdW-DF2": -0.87, "r²SCAN+rVV10": -0.98, "optB88-vdW": -0.78, "RPBE": 0.13}}, "top_above_the_products_eV": {"covered": {"rev-vdW-DF2": 1.58, "r²SCAN+rVV10": 1.67, "optB88-vdW": 1.52, "RPBE": 1.42, "range": "0.25 eV, 16% of their mean size (0.15 eV without RPBE)"}, "clean": {"rev-vdW-DF2": 1.6, "r²SCAN+rVV10": 1.74, "optB88-vdW": 1.58, "RPBE": 1.53}}, "reaction_energy_eV": {"covered": {"rev-vdW-DF2": -0.78, "r²SCAN+rVV10": -0.89, "optB88-vdW": -0.73, "RPBE": -0.61, "range": "0.28 eV, 37% of their mean size (0.16 eV without RPBE)", "signs": "agree"}, "clean": {"rev-vdW-DF2": -0.74, "r²SCAN+rVV10": -0.81, "optB88-vdW": -0.68, "RPBE": -0.61}}, "rise_of_the_top_from_the_clean_face_eV": {"rev-vdW-DF2": 0.47, "r²SCAN+rVV10": 0.47, "optB88-vdW": 0.38, "RPBE": 0.49, "range": "0.11 eV, 24% of their mean size (0.09 eV without RPBE)", "signs": "agree"}, "rates": {"about": "By transition-state theory, at kT/h over the highest in free energy of the top and the two sides, with no tunnelling, diffusion or count of equivalent paths. Where two fragments meet, a constant is per site, and is to be multiplied by both coverages. The adsorbate's atoms vibrate harmonically on a rigid slab, with imaginary modes and those under 50 cm⁻¹ raised to that, which understates the entropy of what is loosely bound. They leave out the layer's own vibrations and the entropy of its arrangements.", "°C": [200, 300, 400], "forward": {"rev-vdW-DF2_zero_point_change_to_the_top_eV": -0.26, "rev-vdW-DF2_prefactor_over_the_top_at_300_°C_per_s": "1.1e+13", "log10_rate_constant_per_s": {"rev-vdW-DF2": [7.2, 8.3, 9.1], "r²SCAN+rVV10": [7.3, 8.4, 9.2], "optB88-vdW": [7.2, 8.3, 9.1], "RPBE": [7.0, 8.1, 8.9], "range": [0.3, 0.3, 0.3], "range_without_RPBE": [0.1, 0.1, 0.1]}}, "backward": {"rev-vdW-DF2_zero_point_change_to_the_top_eV": -0.12, "rev-vdW-DF2_prefactor_over_the_top_at_300_°C_per_s": "4.8e+13", "log10_rate_constant_per_s": {"rev-vdW-DF2": [-2.0, 0.9, 2.9], "r²SCAN+rVV10": [-3.0, 0.0, 2.2], "optB88-vdW": [-1.4, 1.4, 3.3], "RPBE": [-0.4, 2.2, 4.0], "range": [2.6, 2.2, 1.8], "range_without_RPBE": [1.6, 1.4, 1.1]}}, "from_the_gas": {"about": "Of an ideal gas that is trapped at every collision, and then either leaves or takes this step, on 15 sites a nm². It assumes a free way to where the path begins, which may be a ready hole in the layer, so the real chance may be orders of magnitude lower.", "collisions_per_site_and_s_at_10_Pa": [14000.0, 13000.0, 12000.0], "log10_chance_per_collision_if_the_way_in_is_free": {"rev-vdW-DF2": [0.0, 0.0, -0.1], "r²SCAN+rVV10": [0.0, 0.0, 0.0], "optB88-vdW": [0.0, 0.0, -0.1], "RPBE": [-8.9, -8.0, -7.3], "range": [8.9, 8.0, 7.3], "range_without_RPBE": [0.0, 0.0, 0.1]}}}, "in_rev-vdW-DF2": {"apart": {"N2H4*": "N to 1 Ru (×2)", "H*": "H to 3 Ru", "NH2NH*": "N to 2 Ru; N to 1 Ru"}, "along_the_path": {"before": {"eV_against_the_top_on_the_structures_mesh": -0.68, "parting_N1–H2_Å": 1.03, "bonded": "N to 1 Ru (×2)"}, "top": {"eV_against_the_top_on_the_structures_mesh": 0.0, "parting_N1–H2_Å": 1.48, "bonded": "N to 1 Ru (×2); H to 1 Ru"}, "after": {"eV_against_the_top_on_the_structures_mesh": -0.94, "parting_N1–H2_Å": 3.26, "bonded": "N to 1 Ru (×2); H to 3 Ru"}}, "at_the_top": {"bonds_to_the_slab_Å": {"N1–Ru(s)": [2.12], "H2–Ru(s)": [1.9], "N4–Ru(s)": [2.22]}, "own_bonds_Å": {"N1–H3": 1.03, "N1–N4": 1.44, "N4–H5": 1.03, "N4–H6": 1.03}, "bader_charge_e": -0.22, "bader_charges_e": {"N1": -0.68, "H2": 0.08, "H3": 0.34, "N4": -0.67, "H5": 0.36, "H6": 0.36}, "work_function_eV": {"the_layer_alone": 3.98, "with_it": 3.43}, "wavenumbers_cm-1": "1226i 128 194 222 338 377 446 484 558 860 950 1037 1193 1276 1541 3242 3293 3325", "to_the_nearest_spectators_Å": ["H6–H(l) 2.18", "H5–H(l) 2.42"], "structure_Å": "N1 0.00 0.00 1.98; H2 -0.97 0.88 1.29; H3 0.48 0.31 2.83; N4 -0.50 -1.35 2.08; H5 0.22 -1.98 2.45; H6 -1.33 -1.39 2.68; Ru(s) 0.56 0.31 -0.05; Ru(s) -2.19 0.36 -0.07; Ru(s) -0.78 -1.97 -0.03; H(l) -2.97 -2.79 2.36; H(l) 2.58 -1.47 2.21"}}, "doubts": ["The barrier to getting through the layer from the gas has no estimate here, and may be what limits this step."], "run_times": ["a search for a fragment's layers with the learned potential PET-MAD (124 atoms): 1,649 s on 16 vCPUs (AMD EPYC).", "anneals by molecular dynamics, and relaxations with a learned potential, and not DFT (84 atoms): 85 s on one shared H100.", "relaxations with a learned potential, and not DFT (84 atoms): 1 s on one shared H100.", "rev-vdW-DF2 relaxation of a slab in our DFT code, 4 runs (84 atoms): 66 to 121 s each on 16 vCPUs (AMD EPYC).", "rev-vdW-DF2 single point on a slab in our DFT code, with a search for lower electronic states, 4 runs (84 to 90 atoms): 41 to 842 s each on 16 vCPUs (AMD EPYC, Intel Xeon).", "a search for a fragment's poses with the learned potential PET-MAD (70 atoms): 143 s on 16 vCPUs (AMD EPYC).", "a search for a step's saddles with the learned potential PET-MAD, 2 runs (70 to 90 atoms): 1,416 to 1,847 s each on 16 vCPUs (AMD EPYC, Intel Xeon).", "a search for a fragment's poses among spectators with the learned potential PET-MAD (90 atoms): 277 s on 16 vCPUs (AMD EPYC).", "rev-vdW-DF2 search for a saddle and its ends in our DFT code, with the learned potential PET-MAD choosing the steps (90 atoms): 1,624 s on 16 vCPUs (Intel Xeon).", "r²SCAN+rVV10 single point on a slab in our DFT code, with a search for lower electronic states, 2 runs (84 to 90 atoms): 141 to 284 s each on 16 vCPUs (AMD EPYC, Intel Xeon).", "optB88-vdW single point on a slab in our DFT code, with a search for lower electronic states, 2 runs (84 to 90 atoms): 49 to 76 s each on 16 vCPUs (AMD EPYC).", "RPBE single point on a slab in our DFT code, with a search for lower electronic states, 2 runs (84 to 90 atoms): 43 to 71 s each on 16 vCPUs (AMD EPYC, Intel Xeon).", "rev-vdW-DF2 force constants of an adsorbate by finite differences in our DFT code (90 atoms): 628 s on 16 vCPUs (AMD EPYC)."]}